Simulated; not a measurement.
{"formula": "Ta0.25Nb0.75", "space_group": "Im-3m", "property": "random alloy", "of": {"alloy": "Ta1-xNbx", "x": 0.75}, "method": {"name": "r²SCAN on a special quasirandom cell of 60 atoms, at 0 K and without the entropy of mixing", "program": "The DFT code, and icet 4.0 for the arrangement", "known_error": "In our tests on six alloys of two metals, the mixing energy missed the measured or fitted one by 17 meV per atom on average, and by 48 in Cu–Au."}, "notes": ["Neither end member was found to have moments, and the cell was calculated without spin.", "The distances are means over each shared site's 8 nearest atoms.", "The formation energy is relative to bcc Nb and bcc Ta."], "values": {"mixing_energy_meV_per_atom": -2.1, "interaction_parameter_eV_per_shared_site": -0.011, "formation_energy_eV_per_atom": -0.002, "density_g_per_cm3": 10.58, "volume_Å3_per_atom": 18.03, "volume_above_vegards_law_percent": 0.1, "mean_nearest_neighbour_distances_Å": {"Ta–Ta": 2.88, "Ta–Nb": 2.87, "Nb–Nb": 2.86}}, "structure": {"cell": {"a": 3.304}, "sites": [[{"Ta": 0.25, "Nb": 0.75}, "2a", 0, 0, 0]], "relaxed_in": "r²SCAN", "starting_structure": "one between the relaxed Ta and Nb, both begun in the structure of Ta, which is a measured one from the Crystallography Open Database"}, "ground_state": {"method": "r²SCAN", "program": "dft", "energy_above_hull_meV_per_atom": 1}, "notes_on_the_results": {"notes": ["Among measured and predicted phases the hull is of Ta3Nb13 (Amm2) and Ta2Nb3 (C2/m), and lies 3 meV per atom below the end members in this structure, from which the mixing energy is taken.", "The mixing energy takes the end members on the cell's own k-points, and would be −1.4 meV per atom with them on their usual meshes. In our tests on small cells of metals, the k-points left errors of up to 4 meV per atom in the mixing energy.", "The structure is the supercell's average, in Ta's symmetry, and the atoms lie up to 0.05 Å from its sites. A learned potential took the relaxation's first steps, and DFT finished it.", "Another structure of this formula, one from OQMD in space group Fm-3m, lies 6 meV per atom above the crystal."]}, "run_times": {"this_property": ["r²SCAN single point, 16 runs: from 1 s (1 atom, 15×15×15 k-mesh, light settings) to 17 s (1 atom, 4,800 k-points) on 4 vCPUs, summing to 79 s.", "r²SCAN single point (60 atoms, 80 k-points): 11 min on 16 vCPUs (AMD EPYC).", "r²SCAN relaxation, 4 runs (1 atom): from 5 s (17×17×17 k-mesh, 4 steps) to 11 s (23×23×23 k-mesh, 4 steps) on 4 vCPUs, summing to 28 s.", "r²SCAN relaxation (60 atoms, 48 k-points, 5 steps): 16 min on 16 vCPUs (AMD EPYC).", "r²SCAN single point with band energies, 2 runs (1 atom, 14×14×14 k-mesh, bands at 376 k-points): 2 to 3 s each on 4 vCPUs (Intel Xeon).", "r²SCAN single point with density of states (1 atom, 20×20×20 k-mesh): 2 s on 4 vCPUs (Intel Xeon).", "r²SCAN+SOC single point with density of states (1 atom, 20×20×20 k-mesh): 8 s on 4 vCPUs (Intel Xeon).", "The learned potential PET-MAD, first guess at the structure, which DFT may not use (1 atom): 15 s on 4 vCPUs (AMD EPYC).", "The learned potential PET-MAD, relaxations of the shaken end members, with the choice of their supercell (60 atoms): 53 s on 4 vCPUs (AMD EPYC).", "icet and the learned potential PET-MAD, search for a special quasirandom structure, and its relaxation to start DFT from (60 atoms): 41 s on 4 vCPUs (AMD EPYC).", "Together these used 7.6 vCPU-hours.", "Of these, the runs added for a random alloy's supercell used 7.6 vCPU-hours.", "Its runs, timed or not, include those on its pure end members."]}}